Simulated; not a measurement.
{"formula": "Rh3AuAl4", "space_group": "P4/mmm", "property": "orbital make-up of the electronic states", "method": {"name": "r²SCAN, with Löwdin's projections of the states", "program": "our DFT code", "known_error": "In our tests on 61 crystals, our DFT code and VASP agreed within 0.05 eV on a centre and 1 point on a share nine times in ten, but another choice of orbitals often changes a share by 10 to 60% of itself, and typically moves a centre by 0.1 eV, or by 0.3 for an early metal's d and 0.7 for a metal's p."}, "notes": ["Our DFT code projects the states on free atoms' orbitals, made orthogonal by Löwdin's method, and our own script averages over energy, so counts and shares are approximate.", "A shell's centre is the mean energy of the middle 80% of its filled states, over all its element's atoms, and its marks are the means around their 10% and 90% points. Its count includes its share of the bonds, so a formally empty shell has one too.", "Energies are from the Fermi level, and states are counted down to −12 eV, or −17 for Al 3p. A shell may have gaps between its marks, so its centre is a mean and needn't be a level. Weight in a distant band can pull a mark far out, and the centre too.", "Densities of states are of both spins, and are converged to about 5%, except beside narrow peaks and in dips. Those at the Fermi level are averaged over about 0.1 eV, so beside a steep edge they take in its tail.", "The rest of the states lies in shells that aren't named, such as most elements' outer s, or in no orbital, as between the atoms. Most metals' empty p shells aren't projected on, so their neighbours' counts and shares take in part of that weight.", "These states are calculated without spin–orbit coupling, which would split Au 5d."], "structure": {"cell": {"a": 2.974, "c": 12.595}, "sites": [["Rh", "1a", 0, 0, 0], ["Rh", "2g", 0, 0, 0.24], ["Au", "1b", 0, 0, 0.5], ["Al", "2h", 0.5, 0.5, 0.1195], ["Al", "2h", 0.5, 0.5, 0.3573]], "relaxed_in": "r²SCAN", "starting_structure": "a calculated one from the Alexandria database"}, "values": {"filled_shells": {"Rh 4d": {"electrons_per_atom": 8.5, "centre_eV": -3.47, "lower_mark_eV": -5.9, "upper_mark_eV": -1.7}, "Au 5d": {"electrons_per_atom": 9.6, "centre_eV": -5.96, "lower_mark_eV": -7.8, "upper_mark_eV": -3.9}, "Al 3p": {"electrons_per_atom": 2.1, "centre_eV": -4.86, "lower_mark_eV": -8.6, "upper_mark_eV": -1.4}}, "states_at_the_fermi_level_per_eV_per_atom": 0.24, "mean_states_per_eV_per_atom_in_ranges_from_the_fermi_level": {"−1.5 to 0 eV": 0.26, "−0.3 to 0 eV": 0.24, "0 to 0.3 eV": 0.29, "0 to 1.5 eV": 0.34}, "shares_at_the_fermi_level_percent": {"Rh 4d": 49, "Al 3p": 31, "Au 5d": 4, "the rest": 16}, "states_at_the_fermi_level_per_eV_per_atom_of_its_element": {"Rh 4d": 0.31, "Au 5d": 0.07, "Al 3p": 0.14}}, "ground_state": {"method": "r²SCAN", "program": "our DFT code", "energy_above_hull_meV_per_atom": 42, "magnetic_order": "none"}, "notes_on_the_results": {"notes": ["Within 1.5 eV of the Fermi level the density of states, per eV and atom and averaged over about 0.1 eV, is highest (0.53) at +0.50 eV. It stays above half of that from +0.08 to +1.18 eV. Within 1.5 eV of the Fermi level it is lowest (0.22) at −0.70 eV."]}, "run_times": {"this_property": ["Our DFT code, r²SCAN single point with density of states (8 atoms, 432 k-points, 2,904-point k-mesh for the density of states): 11 s on 16 vCPUs (AMD EPYC)."]}}